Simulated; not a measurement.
{"material": "amorphous Ta₀.₇Ca₀.₃O₁.₂₅N₀.₅₃ on monolayer MoS₂", "family": "amorphous insulators on monolayer channels", "design": {"channel": "MoS2", "host": "Ta", "guest": "Ca", "share": 0.3, "nitrogen": 0.3}, "what": "one periodic stack of amorphous Ta₀.₇Ca₀.₃O₁.₂₅N₀.₅₃ and monolayer MoS₂, with two interfaces", "formula": "Ca12Mo12Ta28H8N22O53S24", "method": "A stack is periodic, with one perfect trigonal prismatic sheet of 12 formula units between the two faces of a film of the insulator. The film was melted and quenched alone by the learned potential PET-MAD, with every mass set to 25 u, and four hydrogens on each face, which extra anions balance (two H₂O in an oxide). Restraints kept it within 21 Å, the anions apart, and each hydrogen on an anion near its face. That potential, with D3's dispersion, laid the sheet on the film and set the stack's height. Then r²SCAN+rVV10 relaxed its atoms for up to about eight steps at Γ, and r²SCAN at one other k-point lined up the sheet and the film's middle by the potentials at their atoms. The insulator's edges are medians over 6 cells of the glass alone, which PET-MAD quenched and r²SCAN relaxed. They are from PBE0 with 1/ε∞ of exact exchange, in one snapshot of PET-MAD's zero-point and 300 K vibrations. The sheet is cut from the 2H crystal, as r²SCAN+rVV10 relaxes that. Its edges are the free sheet's in HSE06, each moved as spin–orbit coupling moves r²SCAN's. The code is our DFT code, but for the crystal, the spin–orbit shifts and the glass's ε∞, which are VASP's.", "check_against_measurements": {"summary": "This method failed its check, against 20 barriers for holes by photoemission on MoS₂ and WS₂ of one or more layers. A change of insulator was 1.31 eV off (root mean square), where 0.5 was allowed and predicting no change gives 1.28. The values were 1.0 eV off, and the worst, one each of TiO₂ and ZnO, 2.5 eV. Three changes of channel on silica were 0.95 eV off, against 0.57. Six conduction edges by internal photoemission were from 0.4 eV too low to 1.4 eV too high. These figures are from before hydrogen was tethered to the anions in the melt. The channel's gap, which the barrier for electrons subtracts, is unchecked, as are the density, the permittivity and the bonds.", "properties": {}}, "caveats": ["The barriers rest on the dipoles of the film's faces, which the potential and the assumed amount of hydrogen set, and the standard errors leave that out. The potential feels no long-range field, and nothing keeps a film unpolarised. So a stack's barriers are for the film's middle, between faces whose own can differ by 2 eV. An insulator that is grown on a sheet may meet it quite differently, and its screening of the sheet's gap isn't included.", "A stack has a gap if r²SCAN gives it over 0.3 eV at its one k-point. The others are averaged in, and the mean is unsound if they are the majority.", "By our own rule, a cell is partly crystallised if its cations' strongest Bragg peak is over half a perfect crystal's. Glassy ones have 0.15 to 0.4 of it, and some lie between.", "The hybrid's gaps of these glasses can miss those of real films by about 2 eV either way. Silica's is 9.9 eV against a measured 8.9 (Afanas'ev and Stesmans, 2000).", "The quick quench leaves defects in some films, such as molecules of water, or silicon with under four anions."], "this_stack": {"electron_barrier_ev": 1.863, "hole_barrier_ev": 0.246, "r2scan_gap_at_one_k_point_ev": 1.542}, "mean_of_all_stacks": {"electron_barrier_ev": 1.425, "hole_barrier_ev": 0.685, "percent_with_a_gap": 100.0}, "partly_crystallised": false, "strongest_bragg_peak_of_the_cations": 0.2, "closest_pair_across_without_hydrogen": {"atoms": "S–O", "angstrom": 2.81}, "hydrogens_on_no_anion": 0, "oxygens_with_two_or_more_hydrogens": 0, "quench_ps": 14.7, "structure_from_learned_potential": {"lattice_angstrom": [[11.0, 0.0, 0.0], [-5.5, 9.526, 0.0], [0.0, 0.0, 26.126]], "sites_fractional": [["Mo", 0.1589, 0.6541, 0.0487], ["S", 0.8238, 0.3206, 0.9873], ["S", 0.8247, 0.3205, 0.1066], ["Mo", 0.3257, 0.9887, 0.0489], ["S", 0.9953, 0.655, 0.9893], ["S", 0.9913, 0.6536, 0.1079], ["Mo", 0.1589, 0.1535, 0.048], ["S", 0.8261, 0.8201, 0.9888], ["S", 0.8247, 0.8207, 0.1071], ["Mo", 0.3248, 0.4859, 0.0476], ["S", 0.9919, 0.1524, 0.9882], ["S", 0.9917, 0.1543, 0.1073], ["Mo", 0.4923, 0.8208, 0.049], ["S", 0.1587, 0.4881, 0.988], ["S", 0.1553, 0.483, 0.1054], ["Mo", 0.4915, 0.3199, 0.0477], ["S", 0.1598, 0.9872, 0.9889], ["S", 0.1588, 0.9883, 0.1081], ["Mo", 0.6572, 0.6525, 0.0478], ["S", 0.3248, 0.3197, 0.9881], ["S", 0.3255, 0.3204, 0.1069], ["Mo", 0.8249, 0.9877, 0.0478], ["S", 0.4902, 0.6534, 0.989], ["S", 0.4912, 0.6526, 0.1077], ["Mo", 0.6578, 0.154, 0.0473], ["S", 0.3259, 0.822, 0.9906], ["S", 0.3257, 0.8213, 0.1084], ["Mo", 0.8251, 0.4872, 0.0475], ["S", 0.4904, 0.1533, 0.9883], ["S", 0.4934, 0.1553, 0.1074], ["Mo", 0.9939, 0.8212, 0.0483], ["S", 0.6573, 0.4867, 0.9883], ["S", 0.6584, 0.4872, 0.1072], ["Mo", 0.9896, 0.3187, 0.0466], ["S", 0.6577, 0.9865, 0.9889], ["S", 0.6595, 0.9892, 0.1076], ["Ca", 0.5207, 0.965, 0.7264], ["Ca", 0.8581, 0.5135, 0.3658], ["O", 0.428, 0.9951, 0.4004], ["N", 0.3243, 0.6596, 0.587], ["O", 0.2191, 0.3741, 0.5215], ["O", 0.0928, 0.3563, 0.4264], ["O", 0.2777, 0.6257, 0.491], ["N", 0.0861, 0.2378, 0.7741], ["O", 0.1809, 0.7793, 0.2294], ["Ta", 0.0965, 0.1475, 0.838], ["O", 0.0875, 0.292, 0.8735], ["N", 0.0453, 0.4506, 0.7463], ["N", 0.9792, 0.4887, 0.8478], ["Ta", 0.3629, 0.5509, 0.5357], ["O", 0.9318, 0.2332, 0.565], ["Ta", 0.1027, 0.8088, 0.2909], ["O", 0.342, 0.1751, 0.3457], ["O", 0.5306, 0.162, 0.7608], ["O", 0.2541, 0.7629, 0.3182], ["Ta", 0.6338, 0.9989, 0.2765], ["Ta", 0.8157, 0.1532, 0.6245], ["O", 0.4314, 0.4685, 0.5899], ["Ta", 0.6974, 0.6779, 0.4611], ["O", 0.9426, 0.3801, 0.3344], ["O", 0.8132, 0.08, 0.2515], ["O", 0.9931, 0.7145, 0.722], ["O", 0.2853, 0.5478, 0.8149], ["O", 0.7687, 0.9568, 0.5827], ["N", 0.76, 0.6772, 0.8109], ["O", 0.7432, 0.8965, 0.4623], ["Ta", 0.053, 0.296, 0.7074], ["O", 0.456, 0.9264, 0.5379], ["O", 0.2611, 0.1533, 0.8484], ["O", 0.8666, 0.8947, 0.7232], ["Ca", 0.2591, 0.055, 0.497], ["O", 0.9248, 0.9441, 0.3616], ["O", 0.5469, 0.8369, 0.7908], ["O", 0.5759, 0.13, 0.3011], ["Ta", 0.4952, 0.1514, 0.3615], ["N", 0.2715, 0.3185, 0.2341], ["O", 0.64, 0.7894, 0.8886], ["O", 0.091, 0.2035, 0.3304], ["Ta", 0.1341, 0.0469, 0.3608], ["N", 0.8486, 0.75, 0.5152], ["N", 0.1458, 0.8802, 0.3659], ["Ta", 0.8088, 0.7843, 0.8738], ["Ca", 0.4676, 0.1623, 0.8449], ["N", 0.7909, 0.4712, 0.7555], ["O", 0.5146, 0.5859, 0.4909], ["Ta", 0.2303, 0.7454, 0.5333], ["O", 0.4503, 0.7171, 0.6942], ["O", 0.6431, 0.3029, 0.3934], ["O", 0.6502, 0.142, 0.5921], ["N", 0.6886, 0.4495, 0.5488], ["Ta", 0.4442, 0.0327, 0.5943], ["Ta", 0.8141, 0.5186, 0.8352], ["O", 0.2366, 0.565, 0.2089], ["Ta", 0.8251, 0.7213, 0.7403], ["O", 0.8187, 0.121, 0.3963], ["Ta", 0.5852, 0.3407, 0.7353], ["Ta", 0.5257, 0.3619, 0.5954], ["Ca", 0.6912, 0.822, 0.6601], ["O", 0.231, 0.8879, 0.577], ["O", 0.0705, 0.6131, 0.408], ["O", 0.7585, 0.2725, 0.4836], ["O", 0.8667, 0.6516, 0.8935], ["Ta", 0.4712, 0.6555, 0.3576], ["O", 0.6615, 0.3702, 0.8593], ["Ta", 0.3224, 0.7294, 0.252], ["O", 0.3712, 0.715, 0.3979], ["N", 0.6167, 0.0644, 0.8689], ["Ta", 0.5397, 0.8749, 0.8586], ["Ta", 0.9886, 0.2689, 0.3695], ["Ca", 0.6903, 0.0478, 0.5096], ["O", 0.3841, 0.9645, 0.6604], ["Ca", 0.2974, 0.3396, 0.4369], ["Ta", 0.8722, 0.6176, 0.5697], ["O", 0.3962, 0.4715, 0.3724], ["N", 0.3369, 0.8085, 0.8683], ["N", 0.659, 0.7072, 0.3903], ["O", 0.4749, 0.3902, 0.7704], ["O", 0.1592, 0.1048, 0.4283], ["N", 0.5615, 0.3379, 0.6631], ["O", 0.8744, 0.5361, 0.6374], ["O", 0.9299, 0.6625, 0.299], ["Ta", 0.6525, 0.3609, 0.4735], ["Ta", 0.9407, 0.5167, 0.7027], ["O", 0.4006, 0.6318, 0.2899], ["Ta", 0.758, 0.918, 0.387], ["O", 0.4551, 0.2674, 0.4701], ["N", 0.7485, 0.5418, 0.4433], ["O", 0.1001, 0.9786, 0.2798], ["Ca", 0.4811, 0.5984, 0.7664], ["Ca", 0.1508, 0.246, 0.5936], ["O", 0.1439, 0.6467, 0.6719], ["O", 0.6963, 0.021, 0.6745], ["Ca", 0.0318, 0.124, 0.2468], ["N", 0.2207, 0.4116, 0.6706], ["O", 0.084, 0.0516, 0.5473], ["Ta", 0.1018, 0.419, 0.8145], ["N", 0.9148, 0.7925, 0.6131], ["N", 0.0332, 0.6149, 0.5424], ["N", 0.4929, 0.8802, 0.2295], ["O", 0.8905, 0.317, 0.6706], ["O", 0.6598, 0.627, 0.7046], ["Ca", 0.005, 0.3987, 0.4986], ["O", 0.982, 0.1448, 0.6567], ["N", 0.9489, 0.962, 0.8565], ["Ta", 0.2867, 0.6074, 0.6575], ["Ta", 0.9048, 0.9049, 0.5606], ["O", 0.2304, 0.8401, 0.4707], ["Ca", 0.1343, 0.8497, 0.6558], ["Ta", 0.2311, 0.7756, 0.4], ["N", 0.3981, 0.173, 0.5745], ["N", 0.6194, 0.8878, 0.3346], ["H", 0.1573, 0.55, 0.1886], ["H", 0.3341, 0.305, 0.209], ["H", 0.3146, 0.3307, 0.2695], ["H", 0.2787, 0.4124, 0.2253], ["H", 0.2931, 0.8311, 0.8982], ["H", 0.9971, 0.4977, 0.8867], ["H", 0.2654, 0.7151, 0.8528], ["H", 0.7047, 0.1558, 0.877]]}, "structure_after_r2scan": {"lattice_angstrom": [[11.0, 0.0, 0.0], [-5.5, 9.526, 0.0], [0.0, 0.0, 26.126]], "sites_fractional": [["Mo", 0.123, 0.6015, 0.0477], ["S", 0.7892, 0.2697, 0.9858], ["S", 0.7887, 0.2679, 0.1057], ["Mo", 0.2893, 0.9361, 0.046], ["S", 0.9589, 0.6008, 0.9877], ["S", 0.9554, 0.6022, 0.1069], ["Mo", 0.1224, 0.1017, 0.0452], ["S", 0.7921, 0.7706, 0.9862], ["S", 0.789, 0.7694, 0.1049], ["Mo", 0.2894, 0.4355, 0.0458], ["S", 0.9558, 0.103, 0.9855], ["S", 0.956, 0.1017, 0.1054], ["Mo", 0.4563, 0.7689, 0.0464], ["S", 0.1226, 0.4368, 0.9866], ["S", 0.1213, 0.4315, 0.1056], ["Mo", 0.4562, 0.2694, 0.0452], ["S", 0.1229, 0.9347, 0.9856], ["S", 0.1231, 0.9364, 0.1058], ["Mo", 0.6221, 0.6021, 0.0452], ["S", 0.2891, 0.2694, 0.9854], ["S", 0.2894, 0.268, 0.105], ["Mo", 0.7889, 0.9366, 0.0453], ["S", 0.4549, 0.6023, 0.986], ["S", 0.4566, 0.6018, 0.1058], ["Mo", 0.6222, 0.1024, 0.0455], ["S", 0.2875, 0.7667, 0.9875], ["S", 0.2912, 0.7716, 0.1063], ["Mo", 0.7895, 0.4356, 0.0463], ["S", 0.4555, 0.1021, 0.9853], ["S", 0.4563, 0.1033, 0.1054], ["Mo", 0.9577, 0.7688, 0.0461], ["S", 0.624, 0.4363, 0.9857], ["S", 0.6217, 0.4358, 0.1054], ["Mo", 0.9552, 0.2682, 0.0456], ["S", 0.62, 0.9356, 0.986], ["S", 0.6235, 0.9367, 0.1057], ["Ca", 0.5275, 0.9756, 0.7272], ["Ca", 0.8681, 0.5344, 0.3666], ["O", 0.4394, 0.0121, 0.4015], ["N", 0.3313, 0.6733, 0.589], ["O", 0.2283, 0.388, 0.5238], ["O", 0.0957, 0.3661, 0.4282], ["O", 0.2891, 0.6396, 0.4925], ["N", 0.1002, 0.2452, 0.7749], ["O", 0.1886, 0.7964, 0.2283], ["Ta", 0.1107, 0.1553, 0.8387], ["O", 0.1031, 0.3007, 0.8737], ["N", 0.047, 0.4497, 0.7488], ["N", 0.9855, 0.4959, 0.8497], ["Ta", 0.3725, 0.5646, 0.5386], ["O", 0.9368, 0.2428, 0.5663], ["Ta", 0.1121, 0.827, 0.2903], ["O", 0.3555, 0.1925, 0.3447], ["O", 0.5347, 0.1717, 0.762], ["O", 0.2637, 0.7822, 0.3167], ["Ta", 0.6458, 0.0161, 0.2751], ["Ta", 0.8207, 0.1615, 0.6258], ["O", 0.4445, 0.4853, 0.5927], ["Ta", 0.7052, 0.6946, 0.4625], ["O", 0.9509, 0.397, 0.3358], ["O", 0.8229, 0.0992, 0.248], ["O", 0.0026, 0.721, 0.7247], ["O", 0.2916, 0.5653, 0.8179], ["O", 0.7738, 0.9655, 0.5847], ["N", 0.766, 0.6836, 0.8114], ["O", 0.7549, 0.9117, 0.4619], ["Ta", 0.0611, 0.3014, 0.7088], ["O", 0.4617, 0.9421, 0.5378], ["O", 0.2744, 0.1582, 0.8491], ["O", 0.8728, 0.8998, 0.7254], ["Ca", 0.2678, 0.0704, 0.4973], ["O", 0.938, 0.961, 0.3632], ["O", 0.5655, 0.8552, 0.7922], ["O", 0.5889, 0.1445, 0.3018], ["Ta", 0.5074, 0.1672, 0.3618], ["N", 0.2788, 0.3441, 0.2353], ["O", 0.6498, 0.7965, 0.8897], ["O", 0.0991, 0.2206, 0.3306], ["Ta", 0.1496, 0.0688, 0.3605], ["N", 0.8538, 0.7616, 0.518], ["N", 0.1571, 0.8993, 0.3653], ["Ta", 0.8188, 0.7914, 0.8739], ["Ca", 0.4784, 0.1584, 0.8465], ["N", 0.7967, 0.4813, 0.7563], ["O", 0.5246, 0.6007, 0.4933], ["Ta", 0.2423, 0.7609, 0.5334], ["O", 0.4577, 0.7278, 0.6972], ["O", 0.6527, 0.3192, 0.3947], ["O", 0.6548, 0.149, 0.5937], ["N", 0.6981, 0.4607, 0.5507], ["Ta", 0.4475, 0.0445, 0.596], ["Ta", 0.8195, 0.5245, 0.8354], ["O", 0.2499, 0.5902, 0.2018], ["Ta", 0.8311, 0.725, 0.7403], ["O", 0.8224, 0.1329, 0.3943], ["Ta", 0.59, 0.3509, 0.7365], ["Ta", 0.535, 0.3739, 0.5973], ["Ca", 0.6969, 0.8299, 0.662], ["O", 0.2395, 0.9008, 0.5787], ["O", 0.0814, 0.6314, 0.4069], ["O", 0.7676, 0.2876, 0.484], ["O", 0.8765, 0.658, 0.8931], ["Ta", 0.4793, 0.672, 0.3562], ["O", 0.6642, 0.3761, 0.8583], ["Ta", 0.3317, 0.7474, 0.2502], ["O", 0.3813, 0.7325, 0.3969], ["N", 0.6743, 0.0943, 0.8665], ["Ta", 0.5735, 0.9046, 0.8589], ["Ta", 0.9946, 0.2834, 0.3704], ["Ca", 0.6977, 0.0609, 0.5105], ["O", 0.3902, 0.9749, 0.6622], ["Ca", 0.3082, 0.3626, 0.4385], ["Ta", 0.882, 0.6292, 0.5712], ["O", 0.3997, 0.4871, 0.3707], ["N", 0.3764, 0.876, 0.8672], ["N", 0.6625, 0.7222, 0.3916], ["O", 0.4771, 0.4018, 0.7688], ["O", 0.1756, 0.1275, 0.4277], ["N", 0.5743, 0.3434, 0.664], ["O", 0.8879, 0.5488, 0.6387], ["O", 0.9391, 0.6804, 0.2983], ["Ta", 0.6614, 0.3763, 0.4747], ["Ta", 0.9495, 0.5232, 0.704], ["O", 0.4055, 0.6476, 0.2883], ["Ta", 0.7685, 0.9324, 0.386], ["O", 0.4648, 0.2861, 0.4716], ["N", 0.7554, 0.5586, 0.4446], ["O", 0.1107, 0.9983, 0.2797], ["Ca", 0.4881, 0.6108, 0.769], ["Ca", 0.1588, 0.2556, 0.5944], ["O", 0.1518, 0.6537, 0.6753], ["O", 0.7041, 0.0301, 0.6766], ["Ca", 0.0415, 0.1433, 0.2483], ["N", 0.2265, 0.4209, 0.6711], ["O", 0.0916, 0.0617, 0.5481], ["Ta", 0.1106, 0.4293, 0.8173], ["N", 0.923, 0.8027, 0.6155], ["N", 0.043, 0.6305, 0.5426], ["N", 0.5026, 0.8986, 0.2283], ["O", 0.8969, 0.325, 0.6723], ["O", 0.6644, 0.6336, 0.7051], ["Ca", 0.0138, 0.4108, 0.5016], ["O", 0.9889, 0.1528, 0.6573], ["N", 0.9591, 0.9701, 0.8576], ["Ta", 0.2958, 0.6176, 0.6595], ["Ta", 0.913, 0.916, 0.5634], ["O", 0.2375, 0.8533, 0.4708], ["Ca", 0.1423, 0.8577, 0.6583], ["Ta", 0.2414, 0.7943, 0.3995], ["N", 0.404, 0.1875, 0.5761], ["N", 0.634, 0.898, 0.3308], ["H", 0.1591, 0.5705, 0.1896], ["H", 0.3498, 0.3305, 0.2149], ["H", 0.3147, 0.3634, 0.2721], ["H", 0.2856, 0.4354, 0.2226], ["H", 0.3371, 0.8834, 0.9015], ["H", 0.0221, 0.5357, 0.8856], ["H", 0.3003, 0.7864, 0.8506], ["H", 0.7591, 0.1918, 0.8665]]}, "definitions": "The barrier for holes is the channel's valence edge less the insulator's, and that for electrons is the insulator's conduction edge less the channel's. By our own rule, the glass's valence edge passes over one filled level for every 20 anions, which in oxides usually puts it 0.2 to 0.7 eV under the highest, and with nitrogen can put it further. Its conduction edge passes over up to as many empty levels that are spread over fewer than ten atoms.", "run_times": ["r²SCAN and HSE06 on the channel in our DFT code, 2 runs (3 to 12 atoms): 8 to 30 s each on 16 vCPUs (AMD EPYC, Intel Xeon).", "melt, quench and vibrations of the glass with PET-MAD, 6 runs (103 atoms): 1,207 to 2,504 s each on 4 vCPUs (AMD EPYC, Intel Xeon).", "r²SCAN relaxation of the glass in our DFT code, 6 runs (103 atoms): 112 to 318 s each on 16 vCPUs (AMD EPYC, Intel Xeon).", "levels of the glass in our DFT code, once with HSE06 and twice with dielectric-dependent PBE0, 6 runs (103 atoms): 246 to 1,634 s each on 16 vCPUs (AMD EPYC, Intel Xeon).", "melt and quench of the film with PET-MAD, 16 runs (123 atoms): 855 to 2,671 s each on 4 vCPUs (AMD EPYC, Intel Xeon).", "relaxation of the sheet on the film with PET-MAD and D3, 16 runs (159 atoms): 214 to 642 s each on 4 vCPUs (AMD EPYC, Intel Xeon).", "r²SCAN+rVV10 relaxation of the stack in our DFT code, 16 runs (159 atoms): 57 to 133 s each on 16 vCPUs (AMD EPYC, Intel Xeon)."]}